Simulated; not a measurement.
{"material": "amorphous Zr₆₅Hf₁₄Mg₁₃Ta₈ oxide", "family": "amorphous high-κ oxides", "design": {"base": "Zr", "second": "Hf", "second_percent": 14, "third": "Ta", "third_percent": 8, "fourth": "Mg", "fourth_percent": 13, "nitrogen": 0}, "nominal_atomic_percent": {"Hf": 4.81, "Mg": 4.47, "O": 65.64, "Ta": 2.75, "Zr": 22.34}, "method": "One cell of this glass, which learned potentials quenched from the melt and DFT then relaxed. One cell's values scatter about the glass's. Springs kept the hot anions from pairing. So fast a quench leaves more disorder than a real glass has, and the composition may really crystallise or unmix. VASP then calculated the cells in r²SCAN+rVV10 at one k-point, without spin. A cell counts as relaxed if no force is over 0.15 eV/Å. A learned potential proposes how the ions follow a strain or a field, and directions in which it slides are pinned. That can leave one cell's modulus a fifth too high. The moduli are Voigt's averages, an upper bound. Neighbours are counted within 1.32 times the cation's usual distance to its three nearest anions, and their means are over the cations. The mean bond length averages each kind of bond's median. The formation energy is from the elements' crystals and molecules, whose runs had their own cutoff and k-meshes, with no correction. The electrons' responses are plain r²SCAN's. The spectrum is of independent electrons on a finer mesh, with the empty bands raised by HSE06's shift. Tauc's line is fitted where α is 30,000 to 200,000 per cm, and no gap is given where it ends well below the cells' lowest transitions. The index is at 633 nm, from ε∞ in a finite field, with that spectrum's dispersion.", "check_against_measurements": {"summary": "Against measurements on dense films and bulk glasses of oxides and oxynitrides, this method's mean error, and its root-mean-square error in a change, were: density 1% low and 5% (45 cases); Young's modulus 18% low and 21% (29 cases); index 1% high and 3% (34 cases); dielectric constant κ 3% low and 37% (76 cases); Tauc gap 13% low and 23% (31 cases, and 1 with no value). Over amorphous materials of all sorts, they were 1% high and 2% for 50 bond lengths, and 1% high and 13% for 53 coordination numbers. No formation energy or thermal conductivity was compared.", "properties": {"density": {"bar": "met", "least_change_taken_as_resolved": "12%"}, "Young's modulus": {"bar": "missed, with an error in a change of 21% (23% among films), against a bar of 11% and 64% for predicting no change", "least_change_taken_as_resolved": "26%"}, "refractive index": {"bar": "missed, with an error in a change of 4.1% among films, against a bar of 3.5% and 19% for predicting no change", "least_change_taken_as_resolved": "7%"}, "dielectric constant κ": {"bar": "missed, with an error in a change of 37% (45% among films), against a bar of 15% and 90% for predicting no change", "least_change_taken_as_resolved": "57%"}, "Tauc gap": {"bar": "missed, with an error in a change of 23%, against a bar of 9% and 39% for predicting no change", "least_change_taken_as_resolved": "26%"}, "mean bond length": {"bar": "missed, with an error in a change of 2.7% among films, against a bar of 2% and 22% for predicting no change", "least_change_taken_as_resolved": "4%"}, "mean coordination number": {"bar": "missed, with an error in a change of 13% (15% among films), against a bar of 10% and 69% for predicting no change", "least_change_taken_as_resolved": "17%"}}}, "known_limit": "In the comparison with measurements, five of nine films with much La or Zr had a calculated κ of 1.6 to 1.8 times the measured one, though two of LaLuO₃ had a third too little. So a rise in κ that comes from adding either may not be real.", "atoms_in_the_cell": {"Hf": 4, "Mg": 4, "O": 66, "Ta": 4, "Zr": 22}, "density_g_per_cm3": 6.18, "youngs_modulus_gpa": 116.785, "mean_coordination": 6.176, "mean_bond_length_angstrom": 2.109, "formation_energy_ev_per_atom": -3.534, "static_dielectric_constant": 22.754, "refractive_index": 2.134, "tauc_gap_ev": 5.178, "bulk_modulus_gpa": 132.786, "shear_modulus_gpa": 43.145, "electronic_dielectric_constant": 4.4, "hse06_gap_between_levels_at_gamma_ev": 5.117, "failures": [], "structure_from_the_learned_potential": {"cubic_cell_side_angstrom": 10.745, "positions_angstrom": {"Hf": [[8.363, 9.926, 3.094], [0.071, 0.064, 6.403], [10.279, 0.121, 0.457], [6.387, 6.919, 4.617]], "Mg": [[2.67, 2.836, 8.281], [1.586, 6.185, 7.638], [4.219, 9.591, 2.824], [8.755, 2.624, 8.145]], "O": [[7.945, 8.495, 1.43], [9.232, 9.56, 9.918], [3.877, 0.874, 0.471], [1.964, 4.418, 7.002], [0.077, 1.627, 1.89], [1.05, 1.251, 10.356], [9.172, 0.903, 7.173], [9.796, 2.824, 4.909], [10.595, 7.089, 3.47], [8.812, 8.881, 7.425], [5.833, 2.246, 1.896], [7.319, 3.546, 6.873], [10.087, 9.448, 4.946], [1.761, 5.337, 1.604], [1.19, 0.461, 4.728], [4.605, 4.516, 1.743], [8.498, 0.701, 1.555], [5.566, 5.181, 5.174], [2.364, 10.493, 2.546], [8.164, 3.268, 1.411], [4.588, 7.971, 4.057], [4.327, 2.756, 4.331], [7.744, 5.665, 1.013], [10.486, 5.306, 5.217], [8.044, 6.427, 6.154], [10.217, 9.635, 2.214], [6.66, 1.517, 8.538], [3.434, 6.538, 0.131], [8.855, 6.745, 8.931], [5.805, 7.771, 6.364], [6.295, 8.005, 9.85], [7.267, 3.208, 3.941], [1.747, 3.435, 4.591], [8.03, 5.529, 3.687], [3.701, 9.105, 9.369], [4.337, 3.477, 7.323], [5.506, 3.139, 10.22], [2.774, 3.356, 10.268], [6.592, 10.712, 10.538], [10.508, 4.028, 2.501], [8.055, 8.085, 4.004], [9.816, 4.015, 7.279], [1.149, 6.907, 9.353], [2.262, 7.869, 2.311], [3.603, 1.07, 8.49], [1.012, 9.269, 10.652], [3.014, 5.69, 4.065], [5.88, 1.158, 5.982], [5.925, 6.406, 2.657], [2.625, 2.666, 2.072], [6.333, 10.156, 2.621], [3.391, 6.918, 7.47], [10.667, 4.136, 10.191], [4.295, 0.349, 3.999], [8.993, 1.361, 9.853], [4.693, 8.481, 1.297], [1.066, 1.885, 7.043], [3.982, 10.027, 6.566], [10.148, 6.69, 0.746], [6.369, 9.719, 7.924], [5.901, 5.914, 8.488], [7.846, 3.756, 9.509], [8.11, 0.828, 4.116], [0.177, 7.329, 7.012], [1.903, 8.386, 5.099], [0.811, 9.881, 7.95]], "Ta": [[6.334, 9.111, 0.692], [0.48, 3.443, 6.177], [5.178, 0.422, 7.498], [4.105, 2.766, 0.782]], "Zr": [[6.617, 4.41, 2.346], [9.209, 2.325, 2.899], [1.085, 9.289, 3.499], [3.689, 8.234, 5.908], [4.326, 7.264, 9.295], [6.023, 3.913, 8.33], [8.814, 6.859, 2.277], [3.82, 4.263, 5.443], [9.034, 5.242, 10.22], [7.252, 1.961, 0.076], [10.511, 8.333, 8.807], [1.389, 7.147, 0.582], [9.784, 7.419, 5.453], [2.617, 10.683, 9.961], [8.382, 4.34, 5.447], [2.645, 1.451, 3.722], [8.116, 10.613, 8.56], [3.918, 6.489, 2.281], [7.219, 7.565, 7.848], [0.976, 3.209, 0.818], [6.034, 1.367, 3.937], [1.029, 5.244, 3.524]]}}, "structure_relaxed_by_dft": {"cubic_cell_side_angstrom": 10.73, "positions_angstrom": {"Hf": [[8.353, 9.916, 3.094], [0.08, 0.074, 6.4], [10.262, 0.121, 0.456], [6.383, 6.919, 4.605]], "Mg": [[2.66, 2.832, 8.276], [1.59, 6.185, 7.616], [4.2, 9.58, 2.802], [8.771, 2.627, 8.151]], "O": [[7.943, 8.482, 1.416], [9.21, 9.546, 9.914], [3.877, 0.86, 0.476], [1.97, 4.42, 6.983], [0.085, 1.621, 1.896], [1.047, 1.246, 10.351], [9.17, 0.907, 7.174], [9.78, 2.817, 4.904], [10.579, 7.098, 3.469], [8.796, 8.87, 7.414], [5.818, 2.234, 1.889], [7.314, 3.526, 6.869], [10.066, 9.447, 4.948], [1.751, 5.318, 1.596], [1.193, 0.456, 4.726], [4.605, 4.512, 1.745], [8.49, 0.698, 1.564], [5.576, 5.164, 5.151], [2.352, 10.482, 2.529], [8.151, 3.27, 1.409], [4.584, 7.957, 4.037], [4.319, 2.75, 4.321], [7.736, 5.657, 1.005], [10.479, 5.301, 5.212], [8.026, 6.419, 6.144], [10.196, 9.615, 2.211], [6.652, 1.523, 8.526], [3.43, 6.524, 0.137], [8.844, 6.745, 8.916], [5.79, 7.768, 6.35], [6.283, 7.989, 9.837], [7.258, 3.203, 3.935], [1.742, 3.437, 4.578], [8.025, 5.529, 3.686], [3.708, 9.094, 9.347], [4.33, 3.442, 7.306], [5.497, 3.128, 10.202], [2.774, 3.352, 10.257], [6.596, 10.7, 10.514], [10.488, 4.028, 2.503], [8.04, 8.079, 4.0], [9.798, 4.03, 7.274], [1.148, 6.889, 9.335], [2.253, 7.852, 2.319], [3.58, 1.067, 8.487], [0.995, 9.252, 10.634], [3.013, 5.694, 4.068], [5.868, 1.159, 5.974], [5.943, 6.418, 2.639], [2.628, 2.668, 2.071], [6.323, 10.136, 2.601], [3.39, 6.907, 7.458], [10.635, 4.097, 10.166], [4.286, 0.335, 3.993], [8.989, 1.363, 9.846], [4.676, 8.459, 1.288], [1.061, 1.885, 7.041], [3.978, 10.015, 6.562], [10.14, 6.664, 0.736], [6.363, 9.706, 7.904], [5.889, 5.9, 8.464], [7.829, 3.746, 9.502], [8.097, 0.828, 4.122], [0.175, 7.324, 7.004], [1.898, 8.377, 5.097], [0.818, 9.87, 7.947]], "Ta": [[6.325, 9.106, 0.704], [0.475, 3.45, 6.165], [5.163, 0.431, 7.5], [4.11, 2.752, 0.79]], "Zr": [[6.611, 4.418, 2.349], [9.191, 2.328, 2.895], [1.074, 9.273, 3.496], [3.693, 8.219, 5.895], [4.33, 7.246, 9.285], [6.013, 3.894, 8.318], [8.807, 6.851, 2.267], [3.813, 4.259, 5.434], [9.024, 5.235, 10.193], [7.241, 1.958, 0.083], [10.491, 8.323, 8.799], [1.398, 7.131, 0.575], [9.763, 7.417, 5.45], [2.605, 10.654, 9.949], [8.36, 4.335, 5.446], [2.631, 1.449, 3.71], [8.103, 10.602, 8.548], [3.925, 6.488, 2.278], [7.198, 7.557, 7.843], [0.981, 3.203, 0.811], [6.017, 1.363, 3.941], [1.029, 5.253, 3.516]]}}, "run_times": ["melt and quench on the learned potential PET-MAD-S 1.6 (with VASP's single points, to correct its pressure), 6 runs (96 to 103 atoms): 5,862 to 8,276 s each on 4 vCPUs (AMD EPYC).", "r²SCAN+rVV10 relaxation in VASP, 6 runs (96 to 103 atoms): 284 to 697 s each on 16 vCPUs (AMD EPYC).", "r²SCAN response to a field in VASP, 4 runs (96 to 101 atoms): 1,386 to 2,337 s each on 16 vCPUs (AMD EPYC).", "r²SCAN+rVV10 force constants in VASP, 4 runs (96 to 101 atoms): 510 to 714 s each on 16 vCPUs (AMD EPYC, Intel Xeon).", "r²SCAN+rVV10 elastic constants in VASP, 5 runs (96 to 103 atoms): 802 to 1,208 s each on 16 vCPUs (AMD EPYC, Intel Xeon).", "HSE06 levels in VASP, 4 runs (96 to 101 atoms): 166 to 405 s each on 16 vCPUs (AMD EPYC, Intel Xeon).", "r²SCAN optical spectrum in VASP, 4 runs (96 to 101 atoms): 752 to 886 s each on 16 vCPUs (AMD EPYC).", "r²SCAN+rVV10 elastic constants in VASP, with no result: 1,988 s on 16 vCPUs (AMD EPYC)."]}